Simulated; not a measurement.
{"material": "amorphous Y₀.₆Zn₀.₄O₁.₃ on InAs", "family": "amorphous insulators on silicon, germanium and other cubic channels", "design": {"channel": "InAs", "host": "Y", "guest": "Zn", "share": 0.4, "nitrogen": 0}, "what": "one periodic stack of amorphous Y₀.₆Zn₀.₄O₁.₃ and InAs(001), with two interfaces", "formula": "In48Y42Zn28As40O103", "method": "A stack is periodic, with two abrupt interfaces on InAs(001), and has no native oxide, interlayer, hydrogen or fixed charge. Both of the channel's faces end in In. The insulator has just enough extra anions to take the electrons of the faces' cut bonds. The insulator was melted and quenched between the faces by the learned potential PET-MAD, with every mass set to 25 u, under restraints that keep the channel whole, its back bonds free of anions, the anions apart and the film unpolarised. Then r²SCAN relaxed it for up to about eight steps at one k-point, with the channel's inner planes held, and lined up the two sides by the potentials at their atoms. The insulator's edges are medians over 6 cells of the glass alone, which PET-MAD quenched and r²SCAN relaxed. They are from PBE0 with 1/ε∞ of exact exchange, in one snapshot of PET-MAD's zero-point and 300 K vibrations. The channel's edges are HSE06's at r²SCAN's lattice, with the valence edge raised as spin–orbit coupling raises r²SCAN's. The code is our DFT code, but for the channel's lattice and spin–orbit shift and the glass's ε∞, which are VASP's.", "check_against_measurements": {"summary": "This method failed its check, against internal photoemission from one group on 12 channels and photoemission from seven groups on silicon. Between channels, a change in the insulator's conduction edge over the channel's valence edge was 0.68 eV off (root mean square), where 0.5 was allowed and predicting no change gives 0.70. A change of insulator was 0.69 eV off for electrons, against 0.64, and 0.87 for holes, against 0.92. Without silica, both were about twice as far off as predicting no change. Against internal photoemission, the conduction edges of insulators other than silica lay 0.5 eV too low on silicon, on average, and 0.5 eV too high on germanium. Barriers for holes were 0.7 eV too high on average, and Al₂O₃'s and HfO₂'s on silicon 0.9 to 2.3 eV too high. Nine of the alloy channels weren't compared, SiGe among them. The channel's gap, which the barrier for electrons subtracts, is unchecked, as are the density, the permittivity and the bonds.", "properties": {}}, "caveats": ["The potential feels no long-range field, and it sets where the ions near the interface end up, and so the interface's dipole. Melting eight pairs again in r²SCAN moved their mean barriers by up to 0.7 eV, and the standard errors leave that out.", "A stack has a gap if r²SCAN gives it over 0.3 eV at its one k-point. The others are averaged in, and the mean is unsound if they are the majority.", "By our own rule, a cell is partly crystallised if its cations' strongest Bragg peak is over half a perfect crystal's. Glassy ones have 0.15 to 0.4 of it, and some lie between.", "The hybrid's gaps of these glasses can miss those of real films by about 2 eV either way. Silica's is 9.9 eV against a measured 8.9 (Afanas'ev and Stesmans, 2000)."], "this_stack": {"electron_barrier_ev": 2.348, "hole_barrier_ev": 2.179, "r2scan_gap_at_one_k_point_ev": 1.264}, "mean_of_all_stacks": {"electron_barrier_ev": 2.36, "hole_barrier_ev": 2.172, "percent_with_a_gap": 100.0}, "partly_crystallised": false, "strongest_bragg_peak_of_the_cations": 0.253, "mean_atom_of_the_channel_faces": {"bonds_to_insulator_anions": 2.25, "bonds_to_insulator_cations": 0.188, "bonds_along_the_face": 0.0, "share_with_under_four_bonds": 0.062}, "largest_force_left_ev_angstrom": 0.229, "quench_ps": 13.8, "structure_from_learned_potential": {"lattice_angstrom": [[12.219, 0.0, 0.0], [0.0, 12.219, 0.0], [0.0, 0.0, 34.338]], "sites_fractional": [["In", 0.9963, 0.9638, 0.4517], ["In", 0.2519, 0.3068, 0.4428], ["In", 0.9958, 0.5656, 0.4538], ["In", 0.2335, 0.73, 0.438], ["In", 0.5332, 0.0268, 0.4469], ["In", 0.7506, 0.2399, 0.4488], ["In", 0.5028, 0.5092, 0.4457], ["In", 0.7337, 0.7501, 0.4468], ["As", 0.1014, 0.4012, 0.4026], ["As", 0.3718, 0.1371, 0.4089], ["As", 0.1237, 0.8737, 0.3989], ["As", 0.3789, 0.622, 0.3975], ["As", 0.6234, 0.3661, 0.404], ["As", 0.8876, 0.1188, 0.4046], ["As", 0.6234, 0.8816, 0.4005], ["As", 0.8685, 0.6395, 0.3998], ["In", 0.0002, 0.2509, 0.3577], ["In", 0.2566, 0.0075, 0.3575], ["In", 0.9999, 0.7502, 0.3538], ["In", 0.2455, 0.4977, 0.3555], ["In", 0.4991, 0.2481, 0.357], ["In", 0.7579, 0.006, 0.3569], ["In", 0.5018, 0.7526, 0.3551], ["In", 0.7473, 0.4951, 0.3583], ["As", 0.125, 0.125, 0.3114], ["As", 0.375, 0.375, 0.3114], ["As", 0.125, 0.625, 0.3114], ["As", 0.375, 0.875, 0.3114], ["As", 0.625, 0.125, 0.3114], ["As", 0.875, 0.375, 0.3114], ["As", 0.625, 0.625, 0.3114], ["As", 0.875, 0.875, 0.3114], ["In", 0.0, 0.0, 0.2669], ["In", 0.25, 0.25, 0.2669], ["In", 0.0, 0.5, 0.2669], ["In", 0.25, 0.75, 0.2669], ["In", 0.5, 0.0, 0.2669], ["In", 0.75, 0.25, 0.2669], ["In", 0.5, 0.5, 0.2669], ["In", 0.75, 0.75, 0.2669], ["As", 0.125, 0.375, 0.2224], ["As", 0.375, 0.125, 0.2224], ["As", 0.125, 0.875, 0.2224], ["As", 0.375, 0.625, 0.2224], ["As", 0.625, 0.375, 0.2224], ["As", 0.875, 0.125, 0.2224], ["As", 0.625, 0.875, 0.2224], ["As", 0.875, 0.625, 0.2224], ["In", 0.0, 0.25, 0.1779], ["In", 0.25, 0.0, 0.1779], ["In", 0.0, 0.75, 0.1779], ["In", 0.25, 0.5, 0.1779], ["In", 0.5, 0.25, 0.1779], ["In", 0.75, 0.0, 0.1779], ["In", 0.5, 0.75, 0.1779], ["In", 0.75, 0.5, 0.1779], ["As", 0.125, 0.125, 0.1334], ["As", 0.375, 0.375, 0.1334], ["As", 0.125, 0.625, 0.1334], ["As", 0.375, 0.875, 0.1334], ["As", 0.625, 0.125, 0.1334], ["As", 0.875, 0.375, 0.1334], ["As", 0.625, 0.625, 0.1334], ["As", 0.875, 0.875, 0.1334], ["In", 0.9992, 0.0002, 0.0867], ["In", 0.2421, 0.2578, 0.0885], ["In", 0.9953, 0.5056, 0.087], ["In", 0.2504, 0.7499, 0.0869], ["In", 0.497, 0.001, 0.0905], ["In", 0.758, 0.2463, 0.0891], ["In", 0.5023, 0.4989, 0.088], ["In", 0.7539, 0.747, 0.0883], ["As", 0.1098, 0.3693, 0.0422], ["As", 0.3735, 0.1291, 0.0451], ["As", 0.1389, 0.8859, 0.0395], ["As", 0.3757, 0.6184, 0.0415], ["As", 0.6474, 0.3881, 0.0424], ["As", 0.8756, 0.1252, 0.0411], ["As", 0.6154, 0.8701, 0.0469], ["As", 0.8961, 0.6539, 0.0403], ["In", 0.978, 0.2579, 0.9872], ["In", 0.2818, 0.9938, 0.9923], ["In", 0.0723, 0.7731, 0.9784], ["In", 0.2305, 0.5052, 0.0009], ["In", 0.5419, 0.224, 0.0143], ["In", 0.7242, 0.0078, 0.0037], ["In", 0.4889, 0.7586, 0.9985], ["In", 0.7921, 0.5105, 0.9991], ["O", 0.4718, 0.8662, 0.6577], ["O", 0.304, 0.9725, 0.5562], ["Y", 0.4466, 0.0462, 0.6729], ["O", 0.6723, 0.0997, 0.4749], ["Y", 0.4824, 0.7667, 0.512], ["O", 0.4267, 0.5542, 0.9069], ["O", 0.3692, 0.4785, 0.83], ["Y", 0.428, 0.4803, 0.6094], ["Y", 0.4238, 0.3947, 0.7752], ["Y", 0.25, 0.0712, 0.608], ["O", 0.1182, 0.1189, 0.5566], ["O", 0.7765, 0.4695, 0.6727], ["O", 0.5905, 0.026, 0.7125], ["Zn", 0.2177, 0.4745, 0.8387], ["Zn", 0.7814, 0.0067, 0.4992], ["O", 0.2143, 0.9819, 0.8559], ["Y", 0.5057, 0.4008, 0.8735], ["Zn", 0.2921, 0.8395, 0.6702], ["O", 0.3745, 0.8614, 0.9724], ["Y", 0.0193, 0.2076, 0.6129], ["O", 0.6647, 0.0839, 0.8817], ["Zn", 0.3795, 0.8571, 0.9167], ["Zn", 0.277, 0.6107, 0.9161], ["O", 0.9803, 0.39, 0.7409], ["O", 0.7241, 0.7706, 0.8832], ["O", 0.027, 0.8526, 0.5653], ["Y", 0.9237, 0.2094, 0.7543], ["Y", 0.4355, 0.8888, 0.7795], ["O", 0.2984, 0.7757, 0.8002], ["Zn", 0.9177, 0.0606, 0.8336], ["Zn", 0.2097, 0.8065, 0.7568], ["O", 0.6007, 0.1116, 0.9747], ["O", 0.1669, 0.2128, 0.8714], ["Zn", 0.0303, 0.993, 0.54], ["Y", 0.9462, 0.8015, 0.7159], ["Zn", 0.0255, 0.6312, 0.8446], ["O", 0.3579, 0.4139, 0.4738], ["Y", 0.147, 0.6486, 0.6275], ["O", 0.7797, 0.2064, 0.7111], ["O", 0.0465, 0.3543, 0.5616], ["Zn", 0.6838, 0.8204, 0.5662], ["O", 0.3406, 0.2237, 0.7937], ["O", 0.6681, 0.3401, 0.8862], ["O", 0.3135, 0.7475, 0.8863], ["Zn", 0.586, 0.6035, 0.9156], ["O", 0.5347, 0.8526, 0.5685], ["O", 0.3007, 0.0854, 0.9412], ["O", 0.0262, 0.3163, 0.6604], ["Y", 0.8118, 0.3714, 0.9192], ["O", 0.0888, 0.88, 0.7376], ["O", 0.9594, 0.4248, 0.8902], ["O", 0.009, 0.7897, 0.6551], ["O", 0.8036, 0.0992, 0.7955], ["Y", 0.2064, 0.1111, 0.8151], ["O", 0.2196, 0.819, 0.6154], ["O", 0.7958, 0.8984, 0.7177], ["O", 0.1575, 0.2234, 0.4848], ["Y", 0.3165, 0.5643, 0.7019], ["Y", 0.2085, 0.324, 0.6777], ["O", 0.103, 0.4099, 0.8109], ["Y", 0.0453, 0.5261, 0.9306], ["O", 0.1505, 0.6062, 0.4718], ["Zn", 0.9197, 0.4655, 0.7872], ["Y", 0.1283, 0.0449, 0.9081], ["O", 0.4832, 0.9502, 0.8953], ["O", 0.6234, 0.375, 0.5059], ["O", 0.4776, 0.944, 0.4951], ["O", 0.8663, 0.2079, 0.8741], ["Zn", 0.626, 0.1765, 0.7182], ["O", 0.5973, 0.2518, 0.662], ["O", 0.8329, 0.2217, 0.9551], ["O", 0.7449, 0.7058, 0.6654], ["O", 0.6987, 0.6192, 0.7625], ["O", 0.7409, 0.8522, 0.81], ["Zn", 0.5487, 0.2166, 0.6099], ["O", 0.5929, 0.7195, 0.9543], ["Zn", 0.1989, 0.3483, 0.574], ["Y", 0.6795, 0.5491, 0.5124], ["Zn", 0.0686, 0.8979, 0.6205], ["O", 0.8597, 0.3246, 0.8053], ["O", 0.5208, 0.789, 0.8242], ["Y", 0.5067, 0.1096, 0.9181], ["Y", 0.721, 0.2365, 0.8362], ["O", 0.0792, 0.0474, 0.6366], ["O", 0.1735, 0.6371, 0.9642], ["Y", 0.4557, 0.3381, 0.5234], ["O", 0.0314, 0.1459, 0.8059], ["Y", 0.0071, 0.297, 0.8494], ["O", 0.8709, 0.1872, 0.5764], ["Y", 0.6231, 0.9077, 0.8582], ["Y", 0.4921, 0.0329, 0.5524], ["O", 0.3993, 0.1701, 0.5237], ["O", 0.2746, 0.9936, 0.6684], ["O", 0.748, 0.9906, 0.6416], ["Zn", 0.1341, 0.3625, 0.7588], ["Y", 0.7305, 0.2948, 0.55], ["Y", 0.9982, 0.226, 0.5158], ["O", 0.2716, 0.7383, 0.7101], ["Zn", 0.312, 0.1673, 0.7421], ["Zn", 0.4659, 0.31, 0.6888], ["O", 0.1109, 0.8921, 0.9376], ["O", 0.203, 0.428, 0.9466], ["O", 0.7851, 0.9375, 0.5506], ["O", 0.6833, 0.7404, 0.5115], ["Y", 0.286, 0.572, 0.5169], ["O", 0.451, 0.5563, 0.7457], ["O", 0.8965, 0.5913, 0.8186], ["O", 0.9554, 0.5764, 0.6226], ["Y", 0.2124, 0.8175, 0.5458], ["Zn", 0.0035, 0.8361, 0.896], ["O", 0.6621, 0.5898, 0.4521], ["Y", 0.9721, 0.4783, 0.6829], ["O", 0.151, 0.5134, 0.673], ["O", 0.1361, 0.6121, 0.5638], ["O", 0.9568, 0.7126, 0.9354], ["Y", 0.2486, 0.0807, 0.5063], ["O", 0.9579, 0.0706, 0.7124], ["Zn", 0.7323, 0.3264, 0.6798], ["Y", 0.706, 0.9679, 0.7676], ["Y", 0.7697, 0.7511, 0.9405], ["Y", 0.2484, 0.2646, 0.9256], ["Zn", 0.2131, 0.8244, 0.8477], ["Y", 0.6498, 0.8626, 0.6815], ["O", 0.149, 0.5654, 0.8774], ["Zn", 0.8824, 0.7294, 0.6321], ["O", 0.5477, 0.0221, 0.8019], ["O", 0.0622, 0.7795, 0.8493], ["O", 0.4879, 0.5747, 0.5059], ["O", 0.7967, 0.7155, 0.5842], ["Zn", 0.7699, 0.0585, 0.5909], ["Y", 0.7264, 0.5665, 0.6197], ["O", 0.4237, 0.2672, 0.9073], ["O", 0.3076, 0.7542, 0.4909], ["O", 0.538, 0.3552, 0.5825], ["O", 0.5222, 0.2753, 0.7405], ["Y", 0.4243, 0.6544, 0.8456], ["O", 0.911, 0.6053, 0.5083], ["O", 0.5572, 0.6066, 0.6092], ["O", 0.9271, 0.6281, 0.7174], ["O", 0.3776, 0.4156, 0.6642], ["O", 0.5921, 0.5765, 0.8575], ["O", 0.9534, 0.9947, 0.8836], ["O", 0.6381, 0.1398, 0.5696], ["O", 0.4353, 0.0988, 0.6123], ["O", 0.9371, 0.0605, 0.5002], ["O", 0.8414, 0.2938, 0.4972], ["Zn", 0.8304, 0.0466, 0.684], ["O", 0.7837, 0.9308, 0.9545], ["Y", 0.817, 0.0817, 0.9168], ["O", 0.3499, 0.1951, 0.6892], ["O", 0.5479, 0.301, 0.8201], ["O", 0.7809, 0.4687, 0.5667], ["Y", 0.7313, 0.6742, 0.824], ["Zn", 0.7704, 0.6096, 0.7142], ["O", 0.3596, 0.702, 0.557], ["Y", 0.4395, 0.7475, 0.611], ["O", 0.9285, 0.4279, 0.9723], ["O", 0.0913, 0.1858, 0.9504], ["O", 0.3306, 0.6215, 0.6376], ["Y", 0.8841, 0.7822, 0.5305], ["Zn", 0.5552, 0.6671, 0.7495], ["O", 0.7373, 0.5431, 0.9419], ["O", 0.5574, 0.8195, 0.7385], ["O", 0.2094, 0.2488, 0.6165], ["Zn", 0.4896, 0.1662, 0.7995], ["Y", 0.969, 0.518, 0.5627], ["O", 0.2709, 0.4108, 0.7368], ["O", 0.3203, 0.4312, 0.5586], ["O", 0.1334, 0.9377, 0.4967], ["O", 0.861, 0.862, 0.4726], ["O", 0.2898, 0.0121, 0.7603], ["Y", 0.129, 0.0366, 0.7083], ["O", 0.1486, 0.2093, 0.7318]]}, "structure_after_r2scan": {"lattice_angstrom": [[12.219, 0.0, 0.0], [0.0, 12.219, 0.0], [0.0, 0.0, 34.338]], "sites_fractional": [["In", 0.9935, 0.9597, 0.4526], ["In", 0.2502, 0.301, 0.4433], ["In", 0.9949, 0.5618, 0.4544], ["In", 0.2315, 0.728, 0.4388], ["In", 0.5308, 0.0236, 0.4482], ["In", 0.747, 0.2377, 0.4498], ["In", 0.5009, 0.5048, 0.4466], ["In", 0.7309, 0.7457, 0.4477], ["As", 0.101, 0.3989, 0.4029], ["As", 0.3728, 0.1356, 0.4088], ["As", 0.1224, 0.8725, 0.3996], ["As", 0.3784, 0.6211, 0.3983], ["As", 0.6226, 0.3648, 0.4042], ["As", 0.8862, 0.1176, 0.4053], ["As", 0.6218, 0.8795, 0.4011], ["As", 0.8679, 0.6376, 0.4002], ["In", 0.9991, 0.2493, 0.3583], ["In", 0.2558, 0.0062, 0.3582], ["In", 0.999, 0.7491, 0.3544], ["In", 0.2451, 0.4972, 0.3562], ["In", 0.499, 0.2475, 0.3572], ["In", 0.7565, 0.0046, 0.3579], ["In", 0.5007, 0.7518, 0.3557], ["In", 0.747, 0.4942, 0.3588], ["As", 0.125, 0.125, 0.3114], ["As", 0.375, 0.375, 0.3114], ["As", 0.125, 0.625, 0.3114], ["As", 0.375, 0.875, 0.3114], ["As", 0.625, 0.125, 0.3114], ["As", 0.875, 0.375, 0.3114], ["As", 0.625, 0.625, 0.3114], ["As", 0.875, 0.875, 0.3114], ["In", 0.0, 0.0, 0.2669], ["In", 0.25, 0.25, 0.2669], ["In", 0.0, 0.5, 0.2669], ["In", 0.25, 0.75, 0.2669], ["In", 0.5, 0.0, 0.2669], ["In", 0.75, 0.25, 0.2669], ["In", 0.5, 0.5, 0.2669], ["In", 0.75, 0.75, 0.2669], ["As", 0.125, 0.375, 0.2224], ["As", 0.375, 0.125, 0.2224], ["As", 0.125, 0.875, 0.2224], ["As", 0.375, 0.625, 0.2224], ["As", 0.625, 0.375, 0.2224], ["As", 0.875, 0.125, 0.2224], ["As", 0.625, 0.875, 0.2224], ["As", 0.875, 0.625, 0.2224], ["In", 0.0, 0.25, 0.1779], ["In", 0.25, 0.0, 0.1779], ["In", 0.0, 0.75, 0.1779], ["In", 0.25, 0.5, 0.1779], ["In", 0.5, 0.25, 0.1779], ["In", 0.75, 0.0, 0.1779], ["In", 0.5, 0.75, 0.1779], ["In", 0.75, 0.5, 0.1779], ["As", 0.125, 0.125, 0.1334], ["As", 0.375, 0.375, 0.1334], ["As", 0.125, 0.625, 0.1334], ["As", 0.375, 0.875, 0.1334], ["As", 0.625, 0.125, 0.1334], ["As", 0.875, 0.375, 0.1334], ["As", 0.625, 0.625, 0.1334], ["As", 0.875, 0.875, 0.1334], ["In", 0.9999, 0.9986, 0.0866], ["In", 0.2395, 0.2592, 0.0886], ["In", 0.9954, 0.5045, 0.0863], ["In", 0.2516, 0.7473, 0.0861], ["In", 0.4988, 0.9999, 0.0901], ["In", 0.7556, 0.2473, 0.0889], ["In", 0.5009, 0.5007, 0.0876], ["In", 0.7533, 0.7477, 0.087], ["As", 0.1023, 0.3616, 0.0415], ["As", 0.3695, 0.1272, 0.0464], ["As", 0.1344, 0.879, 0.0394], ["As", 0.3751, 0.6169, 0.0392], ["As", 0.6434, 0.3874, 0.0425], ["As", 0.8698, 0.1202, 0.0422], ["As", 0.6151, 0.8714, 0.0451], ["As", 0.8941, 0.6501, 0.0385], ["In", 0.956, 0.2482, 0.9862], ["In", 0.2778, 0.9903, 0.9948], ["In", 0.0676, 0.7642, 0.9776], ["In", 0.2268, 0.4963, 0.0005], ["In", 0.5333, 0.226, 0.0149], ["In", 0.7191, 0.013, 0.0006], ["In", 0.4842, 0.7648, 0.9962], ["In", 0.7862, 0.5047, 0.9976], ["O", 0.4676, 0.8573, 0.6589], ["O", 0.3, 0.9692, 0.5577], ["Y", 0.439, 0.036, 0.6754], ["O", 0.6707, 0.0961, 0.4752], ["Y", 0.48, 0.762, 0.5129], ["O", 0.4229, 0.5575, 0.9074], ["O", 0.3713, 0.4789, 0.8295], ["Y", 0.4254, 0.4703, 0.6094], ["Y", 0.4261, 0.3936, 0.7753], ["Y", 0.2465, 0.0685, 0.6097], ["O", 0.1137, 0.1159, 0.5571], ["O", 0.7752, 0.4662, 0.6732], ["O", 0.5908, 0.0207, 0.7108], ["Zn", 0.22, 0.4734, 0.8401], ["Zn", 0.7791, 0.0027, 0.4995], ["O", 0.2221, 0.9773, 0.8564], ["Y", 0.5051, 0.4017, 0.873], ["Zn", 0.2862, 0.8305, 0.6702], ["O", 0.3724, 0.8684, 0.9695], ["Y", 0.0144, 0.2022, 0.6133], ["O", 0.6941, 0.0764, 0.878], ["Zn", 0.3874, 0.8823, 0.9128], ["Zn", 0.2749, 0.6256, 0.9173], ["O", 0.9822, 0.3885, 0.7417], ["O", 0.7268, 0.7646, 0.8838], ["O", 0.024, 0.8478, 0.5655], ["Y", 0.9293, 0.2047, 0.7537], ["Y", 0.4342, 0.8906, 0.7832], ["O", 0.3013, 0.7684, 0.8007], ["Zn", 0.9206, 0.0407, 0.8283], ["Zn", 0.211, 0.7901, 0.757], ["O", 0.5913, 0.1133, 0.976], ["O", 0.1657, 0.2063, 0.8726], ["Zn", 0.0268, 0.9887, 0.5405], ["Y", 0.9471, 0.7996, 0.7171], ["Zn", 0.0264, 0.6186, 0.8454], ["O", 0.3565, 0.4082, 0.4738], ["Y", 0.1438, 0.6413, 0.6279], ["O", 0.7821, 0.2011, 0.7109], ["O", 0.0414, 0.3503, 0.5618], ["Zn", 0.6807, 0.816, 0.5664], ["O", 0.3408, 0.2249, 0.7952], ["O", 0.6483, 0.3062, 0.8913], ["O", 0.3197, 0.7586, 0.8878], ["Zn", 0.5833, 0.6013, 0.9175], ["O", 0.5309, 0.8463, 0.5697], ["O", 0.2564, 0.0922, 0.9478], ["O", 0.0191, 0.3098, 0.6614], ["Y", 0.8025, 0.3637, 0.9177], ["O", 0.0918, 0.8719, 0.7398], ["O", 0.9544, 0.4257, 0.8891], ["O", 0.0055, 0.786, 0.6558], ["O", 0.8062, 0.0927, 0.7937], ["Y", 0.2091, 0.1099, 0.817], ["O", 0.2162, 0.8105, 0.6155], ["O", 0.7934, 0.892, 0.7182], ["O", 0.1543, 0.2203, 0.4853], ["Y", 0.3149, 0.5549, 0.7009], ["Y", 0.2013, 0.3181, 0.6783], ["O", 0.1032, 0.4083, 0.8128], ["Y", 0.0413, 0.5167, 0.9312], ["O", 0.1494, 0.6037, 0.4721], ["Zn", 0.9195, 0.4597, 0.7884], ["Y", 0.1225, 0.0351, 0.9078], ["O", 0.4944, 0.9802, 0.8967], ["O", 0.6196, 0.3703, 0.5054], ["O", 0.4788, 0.9385, 0.4962], ["O", 0.8609, 0.2219, 0.8766], ["Zn", 0.6276, 0.171, 0.7166], ["O", 0.5978, 0.2521, 0.6626], ["O", 0.8018, 0.2214, 0.9567], ["O", 0.7399, 0.7013, 0.6652], ["O", 0.6952, 0.6191, 0.7632], ["O", 0.741, 0.849, 0.8111], ["Zn", 0.5466, 0.2086, 0.6115], ["O", 0.5939, 0.722, 0.9541], ["Zn", 0.1944, 0.3444, 0.5738], ["Y", 0.6768, 0.5444, 0.5132], ["Zn", 0.0658, 0.8929, 0.6213], ["O", 0.863, 0.316, 0.8048], ["O", 0.5182, 0.7953, 0.8291], ["Y", 0.554, 0.1418, 0.9135], ["Y", 0.7259, 0.2242, 0.8349], ["O", 0.0764, 0.0433, 0.6361], ["O", 0.1729, 0.6295, 0.9643], ["Y", 0.4522, 0.3304, 0.5234], ["O", 0.0332, 0.1395, 0.8061], ["Y", 0.0061, 0.2917, 0.8506], ["O", 0.8664, 0.1835, 0.5766], ["Y", 0.6317, 0.9081, 0.8613], ["Y", 0.488, 0.0262, 0.5539], ["O", 0.397, 0.1626, 0.5236], ["O", 0.268, 0.9843, 0.6693], ["O", 0.75, 0.9841, 0.6421], ["Zn", 0.1348, 0.3609, 0.7608], ["Y", 0.7247, 0.2898, 0.5508], ["Y", 0.994, 0.2227, 0.5164], ["O", 0.26, 0.7246, 0.7082], ["Zn", 0.3107, 0.1704, 0.7435], ["Zn", 0.4609, 0.2992, 0.6888], ["O", 0.098, 0.8803, 0.9358], ["O", 0.1885, 0.4079, 0.9493], ["O", 0.7818, 0.9326, 0.5507], ["O", 0.6804, 0.7356, 0.5121], ["Y", 0.2844, 0.568, 0.5174], ["O", 0.454, 0.5497, 0.7428], ["O", 0.8949, 0.5861, 0.819], ["O", 0.9533, 0.5725, 0.6231], ["Y", 0.2099, 0.8132, 0.5467], ["Zn", 0.002, 0.8227, 0.8936], ["O", 0.6605, 0.5853, 0.4527], ["Y", 0.9688, 0.4741, 0.6838], ["O", 0.1482, 0.5037, 0.6724], ["O", 0.1337, 0.605, 0.5642], ["O", 0.9526, 0.6995, 0.935], ["Y", 0.2427, 0.0773, 0.5081], ["O", 0.9602, 0.0583, 0.7139], ["Zn", 0.7357, 0.3218, 0.68], ["Y", 0.702, 0.9615, 0.7679], ["Y", 0.7703, 0.752, 0.9413], ["Y", 0.2548, 0.2584, 0.9244], ["Zn", 0.2131, 0.8201, 0.8478], ["Y", 0.6486, 0.8598, 0.6812], ["O", 0.1528, 0.5627, 0.8794], ["Zn", 0.8792, 0.7249, 0.633], ["O", 0.5504, 0.025, 0.8013], ["O", 0.0646, 0.7682, 0.8471], ["O", 0.4846, 0.5713, 0.5062], ["O", 0.794, 0.7097, 0.5844], ["Zn", 0.7676, 0.0526, 0.5912], ["Y", 0.7232, 0.5617, 0.6203], ["O", 0.423, 0.2694, 0.9079], ["O", 0.3048, 0.751, 0.4918], ["O", 0.5365, 0.3459, 0.5821], ["O", 0.5163, 0.2614, 0.7409], ["Y", 0.4247, 0.6562, 0.8479], ["O", 0.9097, 0.6014, 0.5085], ["O", 0.5537, 0.5973, 0.6091], ["O", 0.9244, 0.6265, 0.7168], ["O", 0.374, 0.406, 0.664], ["O", 0.5925, 0.5717, 0.8585], ["O", 0.9561, 0.9817, 0.8776], ["O", 0.6342, 0.133, 0.5703], ["O", 0.4331, 0.0909, 0.6146], ["O", 0.9341, 0.0566, 0.5008], ["O", 0.8374, 0.2903, 0.4981], ["Zn", 0.8328, 0.0387, 0.6847], ["O", 0.7845, 0.9335, 0.9526], ["Y", 0.8487, 0.0838, 0.9177], ["O", 0.3418, 0.1868, 0.6891], ["O", 0.5533, 0.3039, 0.8193], ["O", 0.7762, 0.4639, 0.567], ["Y", 0.7322, 0.6716, 0.8251], ["Zn", 0.7676, 0.6078, 0.7148], ["O", 0.3569, 0.6976, 0.5574], ["Y", 0.4369, 0.7385, 0.6118], ["O", 0.9194, 0.4188, 0.9711], ["O", 0.0172, 0.1523, 0.9406], ["O", 0.3281, 0.6113, 0.6368], ["Y", 0.881, 0.7777, 0.5312], ["Zn", 0.5519, 0.6662, 0.7488], ["O", 0.7257, 0.5333, 0.9412], ["O", 0.5538, 0.8207, 0.7411], ["O", 0.2038, 0.2455, 0.6169], ["Zn", 0.4934, 0.17, 0.7965], ["Y", 0.9656, 0.5143, 0.5631], ["O", 0.2712, 0.4047, 0.7372], ["O", 0.3184, 0.4244, 0.5584], ["O", 0.1302, 0.9337, 0.4973], ["O", 0.8581, 0.8578, 0.4732], ["O", 0.2913, 0.0127, 0.7608], ["Y", 0.1331, 0.0292, 0.7119], ["O", 0.1445, 0.2063, 0.7332]]}, "definitions": "The barrier for holes is the channel's valence edge less the insulator's, and that for electrons is the insulator's conduction edge less the channel's. By our own rule, the glass's valence edge passes over one filled level for every 20 anions, which in oxides usually puts it 0.2 to 0.7 eV under the highest, and with nitrogen can put it further. Its conduction edge passes over up to as many empty levels that are spread over fewer than ten atoms.", "run_times": ["r²SCAN and HSE06 on the channel's crystal in our DFT code (8 atoms): 52 s on 16 vCPUs (AMD EPYC).", "melt, quench and vibrations of the glass with PET-MAD, 6 runs (108 atoms): 1,004 to 2,085 s each on 4 vCPUs (AMD EPYC, Intel Xeon).", "r²SCAN relaxation of the glass in our DFT code, 6 runs (108 atoms): 96 to 757 s each on 16 vCPUs (AMD EPYC, Intel Xeon).", "levels of the glass in our DFT code, once with HSE06 and twice with dielectric-dependent PBE0, 6 runs (108 atoms): 250 to 491 s each on 16 vCPUs (AMD EPYC, Intel Xeon).", "melt and quench of the insulator on the channel with PET-MAD, 10 runs (261 atoms): 808 to 1,830 s each on 16 vCPUs (AMD EPYC, Intel Xeon).", "r²SCAN relaxation of the stack in our DFT code, 10 runs (261 atoms): 241 to 1,150 s each on 16 vCPUs (AMD EPYC, Intel Xeon)."]}